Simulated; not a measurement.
{"formula": "Rb2TcF6", "space_group": "P-3m1", "property": "effective masses", "method": {"name": "r²SCAN without spin–orbit coupling or phonons, as the bare bands' conductivity masses, averaged over each edge's carriers at 300 K", "program": "The DFT code and BoltzTraP2 26.3.1", "known_error": "We have no test on magnets or on bands as narrow as its electrons' and holes', whose masses depend strongly on the functional, and whose real carriers often hop as small polarons."}, "notes": ["A carrier's mass is the harmonic mean over directions.", "The distance to the next band is the least at one k-point, among the states within 0.1 eV of the edge.", "The masses are averaged over magnetic domains.", "The moments are held in their order, which a real crystal may have lost at 300 K. Another order, even of nearly the same energy, can halve or double a heavy mass.", "Values are capped at 50 mₑ. A heavier mass is only rough, and the interpolation's noise can make it far too light.", "The remaining notes are on the crystal's structure and ground state.", "r²SCAN can choose the wrong magnetic order, or give one to a crystal that really has none."], "caution": "Some of these results are doubtful; see the notes after them.", "values": {"electron_mass_mₑ": 44, "electron_masses_by_direction_mₑ": {"in the ab plane": 30, "along c": "over 50"}, "electron_density_of_states_mass_mₑ": 25, "effective_density_of_conduction_states_at_300_K_per_cm3": 3.2e+21, "distance_to_the_next_conduction_band_of_its_spin_eV": 0.0, "hole_mass_mₑ": 32, "hole_masses_by_direction_mₑ": {"in the ab plane": 21, "along c": "over 50"}, "hole_density_of_states_mass_mₑ": 27, "effective_density_of_valence_states_at_300_K_per_cm3": 3.5e+21, "distance_to_the_next_valence_band_of_its_spin_eV": 0.0}, "structure": {"cell": {"a": 5.981, "c": 4.759}, "sites": [["Rb", "2d", "1/3", "2/3", 0.2944], ["Tc", "1a", 0, 0, 0], ["F", "6i", 0.157, 0.843, 0.776]], "relaxed_in": "r²SCAN", "starting_structure": "a measured one from the Crystallography Open Database"}, "ground_state": {"method": "r²SCAN", "program": "dft", "energy_above_hull_meV_per_atom": 0, "magnetic_order": "antiferromagnetic"}, "notes_on_the_results": {"notes": ["Electrons: 30.0 mₑ in the ab plane and 520 along c, with a harmonic mean of 43.7. Their density-of-states mass, with all bands and valleys, is 25.3 mₑ. At the edge's own wavevector, the next band of its spin lies 0.05 eV higher. Among the states within 0.1 eV of the edge, that vertical distance falls to zero.", "Holes: 21.2 mₑ in the ab plane and 1100 along c, with a harmonic mean of 31.5. Their density-of-states mass, with all bands and valleys, is 27.1 mₑ. At the edge's own wavevector, the next band of its spin lies 0.06 eV lower. Among the states within 0.1 eV of the edge, that vertical distance falls to zero.", "The magnetic cell is twice as large as the crystal's primitive cell. That folds the bands, so the next band can be the same one, brought from another wavevector.", "The interpolation failed our checks on a uniform k-mesh of 180 points, so these masses are from one of 540, with any finer points near the band edges.", "A check of the slopes at some points suggests that the interpolation makes the holes about 9% too heavy.", "The remaining notes are on the crystal's structure and ground state.", "Without a U, the gap in r²SCAN of a compound with moments on an open d shell can be several times too narrow."]}, "run_times": {"this_property": ["r²SCAN single point with band energies, 11 runs (18 atoms, 192 k-points, spin-polarised): from 12 s (bands at 1 k-point) to 51 s (bands at 320 k-points) on 16 vCPUs, summing to 6.3 min.", "BoltzTraP2, band interpolation and Boltzmann transport, 2 runs (18 atoms, 12 bands): 5 s (175 irreducible k-points) and 22 s (1,001 irreducible k-points) on 4 vCPUs (AMD EPYC).", "Together these used 1.7 vCPU-hours."]}}